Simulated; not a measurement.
{"formula": "Fe2ScCl8", "space_group": "Cm", "property": "effective masses", "method": {"name": "r²SCAN+U+rVV10 without spin–orbit coupling or phonons, as the bare bands' conductivity masses, averaged over each edge's carriers at 300 K", "program": "The DFT code and BoltzTraP2 26.3.1"}, "notes": ["A carrier's mass is the harmonic mean over directions.", "The distance to the next band is the least at one k-point, among the states within 0.1 eV of the edge.", "A density-of-states mass is that of one band with both spins which would hold as many carriers.", "The moments are held in their order, which a real crystal may have lost at 300 K. Another order, even of nearly the same energy, can halve or double a heavy mass.", "Values are capped at 50 mₑ. A heavier mass is only rough, and the interpolation's noise can make it far too light.", "These masses can depend strongly on the U, and with the same U two codes differed by a quarter in one of our tests. Real carriers in such a crystal may hop as small polarons, which are left out.", "Coordinates of k are in the reciprocal axes of the conventional cell.", "The remaining notes are on the crystal's structure and ground state.", "In our tests on five chlorides and bromides, the gap in r²SCAN with a U was up to 1.5 eV too narrow.", "r²SCAN+U+rVV10 can choose the wrong magnetic order, or give one to a crystal that really has none.", "With a U, an order of the d orbitals can distort a crystal far more than it really does."], "caution": "Some of these results are doubtful; see the notes after them.", "values": {"electron_mass_mₑ": 18, "electron_masses_by_direction_mₑ": {"along c": 6.7, "along b": "over 50", "normal to the bc plane": "over 50"}, "electron_density_of_states_mass_mₑ": 11, "effective_density_of_conduction_states_at_300_K_per_cm3": 9.6e+20, "conduction_bottom_at": "near k = (0.05, 0.43, 0.49)", "distance_to_the_next_conduction_band_of_its_spin_eV": 0.0, "distance_to_the_conduction_bottom_of_the_other_spin_eV": 1.74, "hole_mass_mₑ": 19, "hole_masses_by_direction_mₑ": {"at 8° from c": 11, "along b": 19, "at 8° from the normal to the bc plane": "over 50"}, "hole_density_of_states_mass_mₑ": 9.8, "effective_density_of_valence_states_at_300_K_per_cm3": 7.7e+20, "valence_top_at": "near k = (0.05, 0.43, 0.49)", "distance_to_the_next_valence_band_of_its_spin_eV": 0.8, "distance_to_the_valence_top_of_the_other_spin_eV": 0.49}, "structure": {"cell": {"a": 12.994, "b": 7.291, "c": 6.025, "beta": 91.96}, "sites": [["Fe", "2a", 0, 0, 0], ["Fe", "2a", 0.351, 0, 0.2285], ["Sc", "2a", 0.1708, 0, 0.6328], ["Cl", "2a", 0.0162, 0, 0.3877], ["Cl", "2a", 0.3456, 0, 0.8568], ["Cl", "2a", 0.5093, 0, 0.3389], ["Cl", "2a", 0.8386, 0, 0.8877], ["Cl", "4b", 0.1036, 0.2403, 0.8605], ["Cl", "4b", 0.2617, 0.2308, 0.3793]], "relaxed_in": "r²SCAN+U+rVV10 (U = 2.5 eV on Fe)", "starting_structure": "a calculated one from the Alexandria database"}, "ground_state": {"method": "r²SCAN+U+rVV10", "program": "dft", "energy_above_hull_meV_per_atom": 107, "magnetic_order": "ferromagnetic", "kind_of_order_is_decided_in_this_method": false}, "notes_on_the_results": {"notes": ["Electrons, whose edge lies at a point near k = (0.05, 0.43, 0.49): 6.69 mₑ along c, 72 along b and 190 normal to the bc plane, with a harmonic mean of 17.8. Their density-of-states mass, that of one band with both spins which would hold as many carriers as all their valleys do, is 11.4 mₑ. At the edge's own wavevector, the next band of its spin lies 0.12 eV higher. Among the states within 0.1 eV of the edge, that vertical distance falls to zero. The other spin's edge lies about 1.74 eV higher.", "Holes, whose edge lies at a point near k = (0.05, 0.43, 0.49): 11.2 mₑ at 8° from c, 18.7 along b and 81 at 8° from the normal to the bc plane, with a harmonic mean of 19.4. Their density-of-states mass, that of one band with both spins which would hold as many carriers as all their valleys do, is 9.81 mₑ. At the edge's own wavevector, the next band of its spin lies 1.06 eV lower. Among the states within 0.1 eV of the edge, that vertical distance falls to about 0.80 eV. The other spin's edge lies about 0.49 eV lower.", "The remaining notes are on the crystal's structure and ground state.", "The crystal's relaxation moved far from the starting structure.", "The crystal's relaxation began in space group C2/m with 11 atoms in the primitive cell, and didn't keep that symmetry.", "The magnetic order is undecided, since the lowest states are too close to rank with confidence."], "on_the_method": {"known_error": "We have no test on magnets or on bands as narrow as its electrons' and holes', whose masses depend strongly on the functional and the U, and whose real carriers often hop as small polarons."}}, "run_times": {"this_property": ["r²SCAN+U+rVV10 single point with band energies, 5 runs (11 atoms, 144 k-points, spin-polarised): from 17 s (bands at 57 k-points) to 67 s (bands at 263 k-points) on 16 vCPUs, summing to 3.3 min.", "BoltzTraP2, band interpolation and Boltzmann transport (11 atoms, 7 bands, 292 irreducible k-points): 4 s on 4 vCPUs (AMD EPYC).", "Together these used 53 vCPU-minutes."]}}